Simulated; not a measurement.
{"formula": "BiOI", "space_group": "P4/nmm", "property": "formation and cohesive energy", "units": {"formation energy": "eV per atom", "cohesive energy": "eV per atom"}, "notes": ["The measured volume is a single paper's, mostly at room temperature, and other papers' can differ from it by 1 or 2%.", "These energies are for 0 K, without zero-point motion, and without spin–orbit coupling unless their method names it.", "The starting structure is a measured one from the Crystallography Open Database, with 6 atoms in the primitive cell.", "A method without structure_from relaxed the crystal itself. Its time sums all of its runs on this crystal, with any search of magnetic orders. A method with structure_from starts from that ground state, whose runs its time leaves out, and so does one with relaxed_again_from, which then relaxes the crystal by its own method. Runs on elements and free atoms, which many crystals share, are mostly left out too. Machines differ, so like runs' times can differ severalfold. K-points are counted before symmetry."], "caution": "Some of these results are doubtful; see the notes after them.", "calculated": {"the local density approximation": [{"method": "LDA", "program": "our DFT code", "notes": ["Its PAW files were made for PBE, and in tests two programs' LDA formation energies typically differed by 0.01 eV per atom, and by 0.02 in oxides."], "values": {"formation energy": -1.134}, "volume_above_measured_percent": -4.1, "vCPU_hours": 0.036, "longest_run": "Our DFT code, LDA relaxation (6 atoms, 256 k-points, 4 steps): 10 s on 4 vCPUs (AMD EPYC)"}], "GGAs": [{"method": "BLYP", "program": "our DFT code", "caution": "Some of these results are doubtful; see the notes after them.", "values": {"formation energy": -0.914}, "volume_above_measured_percent": 75.6, "vCPU_hours": 0.086, "longest_run": "Our DFT code, BLYP relaxation (6 atoms, 64 k-points, 27 steps): 38 s on 4 vCPUs (AMD EPYC)"}, {"method": "PBE", "program": "VASP 6.6.1", "values": {"formation energy": -0.952}, "volume_above_measured_percent": 16.2}, {"method": "PBE", "program": "our DFT code", "values": {"formation energy": -0.958}, "volume_above_measured_percent": 15.6, "vCPU_hours": 0.064, "longest_run": "Our DFT code, PBE relaxation (6 atoms, 64 k-points, 9 steps): 11 s on 4 vCPUs (AMD EPYC)"}, {"method": "PBEsol", "program": "our DFT code", "values": {"formation energy": -1.015}, "volume_above_measured_percent": 0.8, "vCPU_hours": 0.042, "longest_run": "Our DFT code, PBEsol relaxation (6 atoms, 256 k-points, 4 steps): 11 s on 4 vCPUs (AMD EPYC)"}, {"method": "PBEsol", "program": "VASP 6.6.1", "values": {"formation energy": -1.01}, "volume_above_measured_percent": 0.9}, {"method": "revPBE", "program": "our DFT code", "caution": "Some of these results are doubtful; see the notes after them.", "values": {"formation energy": -0.865}, "volume_above_measured_percent": 39.4, "vCPU_hours": 0.049, "longest_run": "Our DFT code, revPBE relaxation (6 atoms, 64 k-points, 13 steps): 16 s on 4 vCPUs (AMD EPYC)"}, {"method": "RPBE", "program": "our DFT code", "caution": "Some of these results are doubtful; see the notes after them.", "values": {"formation energy": -0.855}, "volume_above_measured_percent": 30.6, "vCPU_hours": 0.06, "longest_run": "Our DFT code, RPBE relaxation (6 atoms, 64 k-points, 10 steps): 13 s on 4 vCPUs (AMD EPYC)"}], "GGAs with dispersion forces": [{"method": "BEEF-vdW", "program": "VASP 6.6.1", "values": {"formation energy": -0.974}, "volume_above_measured_percent": 12.3}, {"method": "optB86b-vdW", "program": "VASP 6.6.1", "values": {"formation energy": -1.06}, "volume_above_measured_percent": 1.4}, {"method": "optB88-vdW", "program": "VASP 6.6.1", "values": {"formation energy": -1.078}, "volume_above_measured_percent": 3.6}, {"method": "PBE+D3", "program": "our DFT code", "values": {"formation energy": -1.023}, "volume_above_measured_percent": 0.2, "vCPU_hours": 0.04, "longest_run": "Our DFT code, PBE+D3 relaxation (6 atoms, 256 k-points, 4 steps): 12 s on 4 vCPUs (AMD EPYC)"}, {"method": "rev-vdW-DF2", "program": "VASP 6.6.1", "values": {"formation energy": -1.048}, "volume_above_measured_percent": 1.9}, {"method": "revPBE+D3", "program": "our DFT code", "values": {"formation energy": -1.001}, "volume_above_measured_percent": -1.9, "vCPU_hours": 0.044, "longest_run": "Our DFT code, revPBE+D3 relaxation (6 atoms, 294 k-points, 4 steps): 11 s on 4 vCPUs (AMD EPYC)"}, {"method": "rVV10", "program": "VASP 6.6.1", "values": {"formation energy": -1.062}, "volume_above_measured_percent": 5.1}, {"method": "vdW-DF-cx", "program": "VASP 6.6.1", "values": {"formation energy": -1.04}, "volume_above_measured_percent": -0.5}, {"method": "vdW-DF2", "program": "VASP 6.6.1", "values": {"formation energy": -1.043}, "volume_above_measured_percent": 14.3}, {"method": "vdW-DF3-opt2", "program": "VASP 6.6.1", "values": {"formation energy": -1.067}, "volume_above_measured_percent": 0.9}], "meta-GGAs": [{"method": "LAK", "program": "VASP 6.6.1", "values": {"formation energy": -0.998}, "volume_above_measured_percent": 9.6}, {"method": "MS2", "program": "VASP 6.6.1", "values": {"formation energy": -0.969}, "volume_above_measured_percent": 5.2}, {"method": "r²SCAN", "program": "our DFT code", "values": {"formation energy": -1.048, "cohesive energy": 3.17}, "volume_above_measured_percent": 5.6, "vCPU_hours": 0.082, "longest_run": "Our DFT code, r²SCAN relaxation (6 atoms, 64 k-points, 6 steps): 33 s on 4 vCPUs (Intel Xeon)"}, {"method": "r²SCAN", "program": "VASP 6.6.1", "values": {"formation energy": -1.047, "cohesive energy": 3.15}, "volume_above_measured_percent": 5.7}, {"method": "r²SCAN+D3", "program": "our DFT code", "values": {"formation energy": -1.079}, "volume_above_measured_percent": 1.2, "vCPU_hours": 0.053, "longest_run": "Our DFT code, r²SCAN+D3 relaxation (6 atoms, 64 k-points, 7 steps): 11 s on 4 vCPUs (AMD EPYC)"}, {"method": "r²SCAN+D4", "program": "our DFT code", "values": {"formation energy": -1.083}, "volume_above_measured_percent": 2.2, "vCPU_hours": 0.049, "longest_run": "Our DFT code, r²SCAN+D4 relaxation (6 atoms, 256 k-points, 4 steps): 12 s on 4 vCPUs (AMD EPYC)"}, {"method": "r²SCAN+rVV10", "program": "our DFT code", "values": {"formation energy": -1.098, "cohesive energy": 3.38}, "volume_above_measured_percent": 0.8, "vCPU_hours": 0.13, "longest_run": "Our DFT code, r²SCAN+rVV10 relaxation (6 atoms, 64 k-points, 6 steps): 47 s on 4 vCPUs (Intel Xeon)"}, {"method": "SCAN", "program": "VASP 6.6.1", "values": {"formation energy": -0.904}, "volume_above_measured_percent": 4.6}, {"method": "r²SCAN+rVV10, corrected for spin–orbit coupling", "program": "our DFT code", "structure_from": "r²SCAN+rVV10", "spin_orbit_shift_from": {"formation energy": "r²SCAN+rVV10+SOC in our DFT code"}, "values": {"formation energy": -0.942}, "vCPU_hours": 0.18, "longest_run": "Our DFT code, r²SCAN+rVV10+SOC single point with band energies (6 atoms, 75 k-points, with a search for the band edges over many further k-points): 35 s on 16 vCPUs (AMD EPYC)"}, {"method": "r²SCAN, corrected for spin–orbit coupling", "program": "our DFT code", "structure_from": "r²SCAN", "spin_orbit_shift_from": {"formation energy": "r²SCAN+SOC in our DFT code"}, "values": {"formation energy": -0.89}, "vCPU_hours": 0.22, "longest_run": "Our DFT code, r²SCAN+SOC single point with band energies (6 atoms, 36 k-points, bands at 12 k-points): 40 s on 4 vCPUs (Intel Xeon)"}], "hybrid functionals": [{"method": "B3LYP", "program": "our DFT code", "caution": "Some of these results are doubtful; see the notes after them.", "values": {"formation energy": -0.922}, "volume_above_measured_percent": 60.1, "vCPU_hours": 0.57, "longest_run": "Our DFT code, B3LYP relaxation (6 atoms, 36 k-points, 18 steps): 76 s on 16 vCPUs (AMD EPYC)"}, {"method": "HSE06", "program": "our DFT code", "values": {"formation energy": -0.93}, "volume_above_measured_percent": 9.3, "vCPU_hours": 0.62, "longest_run": "Our DFT code, HSE06 relaxation (6 atoms, 36 k-points, 8 steps): 82 s on 16 vCPUs (AMD EPYC)"}, {"method": "HSE06", "program": "VASP 6.6.1", "values": {"formation energy": -0.928}, "volume_above_measured_percent": 20.4}, {"method": "HSE06+D3", "program": "our DFT code", "values": {"formation energy": -0.996}, "volume_above_measured_percent": -4.7, "vCPU_hours": 0.24, "longest_run": "Our DFT code, HSE06+D3 relaxation (6 atoms, 36 k-points, 7 steps): 28 s on 16 vCPUs (Intel Xeon)"}, {"method": "HSEsol", "program": "our DFT code", "values": {"formation energy": -0.983}, "volume_above_measured_percent": 0.3, "vCPU_hours": 0.46, "longest_run": "Our DFT code, HSEsol relaxation (6 atoms, 36 k-points, 7 steps): 77 s on 16 vCPUs (Intel Xeon)"}, {"method": "PBE0", "program": "our DFT code", "values": {"formation energy": -0.946}, "volume_above_measured_percent": 9.5, "vCPU_hours": 0.21, "longest_run": "Our DFT code, PBE0 relaxation (6 atoms, 36 k-points, 7 steps): 20 s on 16 vCPUs (AMD EPYC)"}, {"method": "r²SCAN0", "program": "our DFT code", "values": {"formation energy": -0.988}, "volume_above_measured_percent": 3.8, "vCPU_hours": 0.19, "longest_run": "Our DFT code, r²SCAN0 relaxation (6 atoms, 36 k-points, 6 steps): 20 s on 16 vCPUs (AMD EPYC)"}, {"method": "r²SCANh", "program": "our DFT code", "values": {"formation energy": -1.025}, "volume_above_measured_percent": 4.9, "vCPU_hours": 0.18, "longest_run": "Our DFT code, r²SCANh relaxation (6 atoms, 36 k-points, 5 steps): 18 s on 16 vCPUs (AMD EPYC)"}, {"method": "HSE06, corrected for spin–orbit coupling", "program": "our DFT code", "structure_from": "HSE06", "spin_orbit_shift_from": {"formation energy": "r²SCAN+SOC in our DFT code"}, "values": {"formation energy": -0.77}, "vCPU_hours": 0.53, "longest_run": "Our DFT code, HSE06+SOC single point with band energies (6 atoms, 36 k-points, bands at 4 k-points): 74 s on 16 vCPUs (AMD EPYC)"}]}, "without_a_value": [{"methods": ["AM05 in VASP", "revTPSS in VASP"], "why": "It gave no result. The electrons did not reach self-consistency."}, {"methods": ["r²SCAN in ABINIT"]}, {"methods": ["r²SCAN-L in VASP"], "why": "Our set-up doesn't run it."}, {"methods": ["OFR2 in VASP"], "why": "Our set-up doesn't run it."}], "notes_on_the_results": {"notes_on_several_methods": [{"methods": ["BLYP", "revPBE", "RPBE", "B3LYP", "HSE06 in VASP 6.6.1"], "note": "Its relaxation moved far from the starting structure, so its bonding may differ from the real crystal's."}, {"methods": ["BLYP", "revPBE", "RPBE", "B3LYP", "HSE06 in VASP 6.6.1"], "note": "Its layers, chains or molecules are all but unbound in this functional, so its volume probably depends on where the relaxation stopped."}]}}